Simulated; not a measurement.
{"formula": "Li3Au3In2", "space_group": "R3m", "property": "orbital make-up of the electronic states", "method": {"name": "r²SCAN, with Löwdin's projections of the states", "program": "our DFT code", "known_error": "In our tests on 61 crystals, our DFT code and VASP agreed within 0.05 eV on a centre and 1 point on a share nine times in ten, but another choice of orbitals often changes a share by 10 to 60% of itself, and typically moves a centre by 0.1 eV, or by 0.3 for an early metal's d and 0.7 for a metal's p."}, "notes": ["Our DFT code projects the states on free atoms' orbitals, made orthogonal by Löwdin's method, and our own script averages over energy, so counts and shares are approximate.", "A shell's centre is the mean energy of the middle 80% of its filled states, over all its element's atoms, and its marks are the means around their 10% and 90% points. Its count includes its share of the bonds, so a formally empty shell has one too.", "Energies are from the Fermi level, and states are counted down to −12 eV, or −17 for In 5s and In 5p. A shell may have gaps between its marks, so its centre is a mean and needn't be a level. Weight in a distant band can pull a mark far out, and the centre too.", "Densities of states are of both spins, and are converged to about 5%, except beside narrow peaks and in dips. Those at the Fermi level are averaged over about 0.1 eV, so beside a steep edge they take in its tail.", "The rest of the states lies in shells that aren't named, such as most elements' outer s, or in no orbital, as between the atoms. Most metals' empty p shells aren't projected on, so their neighbours' counts and shares take in part of that weight.", "These states are calculated without spin–orbit coupling, which would split Au 5d and In 5p."], "values": {"filled_shells": {"Au 5d": {"electrons_per_atom": 9.7, "centre_eV": -4.8, "lower_mark_eV": -5.7, "upper_mark_eV": -3.8}, "In 5s": {"electrons_per_atom": 1.4, "centre_eV": -5.96, "lower_mark_eV": -8.3, "upper_mark_eV": -1.4}, "In 5p": {"electrons_per_atom": 2.7, "centre_eV": -3.03, "lower_mark_eV": -6.1, "upper_mark_eV": -0.4}}, "states_at_the_fermi_level_per_eV_per_atom": 0.27, "mean_states_per_eV_per_atom_in_ranges_from_the_fermi_level": {"−1.5 to 0 eV": 0.28, "−0.3 to 0 eV": 0.26, "0 to 0.3 eV": 0.28, "0 to 1.5 eV": 0.24}, "shares_at_the_fermi_level_percent": {"In 5p": 55, "Au 5d": 12, "In 5s": 8, "the rest": 25}, "states_at_the_fermi_level_per_eV_per_atom_of_its_element": {"Au 5d": 0.083, "In 5s": 0.09, "In 5p": 0.59}}, "structure": {"cell": {"a": 4.606, "c": 22.724}, "sites": [["Li", "3a", 0, 0, 0], ["Li", "3a", 0, 0, 0.1296], ["Li", "3a", 0, 0, 0.5067], ["Au", "3a", 0, 0, 0.3842], ["Au", "3a", 0, 0, 0.6281], ["Au", "3a", 0, 0, 0.8727], ["In", "3a", 0, 0, 0.2564], ["In", "3a", 0, 0, 0.751]], "relaxed_in": "r²SCAN", "starting_structure": "a calculated one from the Alexandria database"}, "ground_state": {"method": "r²SCAN", "program": "our DFT code", "energy_above_hull_meV_per_atom": 11, "magnetic_order": "none"}, "notes_on_the_results": {"notes": ["Within 1.5 eV of the Fermi level the density of states, per eV and atom and averaged over about 0.1 eV, is highest (0.31) at −0.40 eV. Within 1.5 eV of the Fermi level it is lowest (0.18) at the upper end of that range."]}, "run_times": {"this_property": ["Our DFT code, r²SCAN single point with density of states (8 atoms, 9×9×9 k-mesh, 17×17×17 k-mesh for the density of states): 49 s on 16 vCPUs (Intel Xeon)."]}}